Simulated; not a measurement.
{"subject": "A step of wet etching: the Si–O bond of Si(NHSiH₃)₂(OH)–OSiH₃, attacked in water by OH⁻, with 3 further water molecules", "context": "The cluster is a free molecule that stands for one site of silicon oxynitride, with no lattice to hold it. The etchant is met in TMAH, KOH and ammonia baths. Clusters and etchants are crossed systematically, so this needn't be a workable etch, and one step's rate isn't a film's etch rate.", "cluster_smiles": "O[Si:1](N[SiH3])(N[SiH3])[O:2][SiH3]", "etchant_smiles": "[OH-:3]", "numbered_atoms": "1 is the centre, 2 leaves it, and 3 or an atom like it attacks. Protons on N, O, S and halogens are free to move, so the names are of the starting forms.", "total_charge": -1, "method": {"search": "A learned potential (OrbMol-v2), with a correction for the solvent that we fitted to DFT, searched at random for the complexes, intermediates and saddles, with protons passing directly or by way of the other molecules. It kept only paths on which the named etchant breaks the named bond, though a water may bind the centre too, and which leave the cluster's other bonds whole. So an attack by another of the molecules, on another bond or on a capping group may be faster. Most of that search ran on a quicker network that we taught to copy the potential, which then refined the lowest. All structures are closed shells, so no path by way of radicals, or of the solid's own electrons and holes, was searched.", "structures_and_vibrations": "B3LYP-D4 in PySCF, in a C-PCM continuum of water with SMD's radii (but at least 2 Å for metals), then converged the lowest candidates, followed each saddle downhill to both its ends by relaxations in short steps, and gave the vibrations, by differences of its forces. Its basis is def2-SVP on H to F, and def2-TZVP on heavier atoms without the main groups' f functions, with diffuse functions on N, chalcogens and halogens. Every structure, vibration and energy here is from DFT or beyond. ", "energies": "Final energies are single points by PySCF, in the def2-TZVPD basis with density fitting, in SMD's continuum of water at 25 °C, with SMD18's radii for Br and I and at least 2 Å for each metal. Elements past Kr have def2's scalar-relativistic core potentials, and there is no other relativity, no spin–orbit coupling and no counterpoise correction. The second continuum is C-PCM, with 1.2 times the van der Waals radii (1.32 Å for H, and at least 2.4 Å for metals) and no surface tensions. The values in a vacuum are on the same structures. There most ions with two or more negative charges don't bind their last electrons, which only the basis holds in. CCSD(T) is a composite estimate of its basis limit in a vacuum, with ωB97M-V's solvation energy added: Hartree–Fock in quadruple zeta, MP2's correlation extrapolated from triple and quadruple zeta (both by PySCF), and Psi4's DLPNO-CCSD(T) less its local MP2 in triple zeta, with its normal cut-offs, but for a tight one on pairs and looser ones on triples. The bases are jun-cc-pV(n+d)Z for H, B to F and Al to Cl, cc-pwCVnZ for the d block, and aug-cc-pwCVnZ less its highest diffuse shell for the heavier p block, with core potentials from Cu on. The d block's outer cores and the heavier p block's d shells are correlated, and other cores are frozen. On 14 small reactions of ours, the local approximation was 0.014 eV (0.6% of their mean size) from canonical CCSD(T) on average, and at most 0.04 eV (3%), and bound every complex a little too weakly.", "charges_and_bond_orders": "Charges, Wiberg's bond orders (both in intrinsic atomic orbitals) and frontier levels are ωB97M-V's in SMD. Atoms are numbered by their lines in that point's own structure, and angles are in degrees.", "free_energies": "A free energy adds to each method's energy the zero-point and thermal terms of a rigid rotor and harmonic oscillator, with Grimme's free-rotor entropy for soft modes, at 1 mol/L. Each state is the lowest arrangement that was found for it, with no symmetry number or entropy of conformers, so values are for one bond. Changes of conformer and of hydrogen bonds, the moves of protons away from an intermediate's centre or within the reactants' and products' complexes, and a metal's uptake of water are all taken to be fast.", "barriers_and_rates": "The barrier is the largest rise in free energy along the path, from the separate reactants, their complex, or any intermediate that is reached before that rise's top. B3LYP-D4, with estimated thermal terms, judges which minima off the path are so reached. But where such a minimum seemed deep enough to raise the barrier, and its way in lay within about 30 kJ/mol of that top, ωB97M-V at 25 °C settles it for all methods. Every method's barrier is along the path that is lowest by ωB97M-V, which needn't be its own lowest. Rates are Eyring's, with no tunnelling or recrossing. The continuum is that of pure water at 25 °C at every temperature, which is a rough stand-in for a hot or concentrated bath, and its own entropy is counted in the energy. Bringing molecules together costs a gas's entropy here, so a barrier from the separate reactants probably grows too fast with temperature, by roughly 15 kJ/mol in 100 K, and these rates give no reliable activation energy."}, "known_errors": "These calculations missed their check against measurements, in every method. On 31 measured rates of molecules in water, ωB97M-V's barriers are 13 kJ/mol (17%) off on average, which is over a hundredfold in rate. It orders 49 of 53 clearly different pairs of molecules' rates rightly, but its differences are about as far off as the measured ones are large. Against 19 etch rates of Si, Ge and their compounds, each taken as one site's barrier, it's 27 kJ/mol (30%) off, and orders only 16 of 21 clear pairs rightly, so it doesn't predict selectivities. Its 22 activation energies are 30 kJ/mol (51%) too low on average. No molecule tested an oxidation, fluoride's attack on Si, or any bond of Si or Ge but Si–O, and nothing tested HfO₂, ZrO₂, a low-k film or any III–V compound but AlN. For Si–O bonds, ωB97M-V's barriers are 13 kJ/mol (19%) too high on average for four methylsiloxanes with H₃O⁺ and OH⁻, but 30 (30%) too low against six etch rates of silica. Water's own path also runs in such a bath, so a barrier above water's doesn't mean that this etchant slows the step. In our own tests, three new searches in place of the one, with an earlier and less thorough way of following them up, moved 102 barriers by 4 kJ/mol (6%) on average, 13 of them by over 10, and by at most 26. Converging and vibrating the structures again in a triple-zeta basis on every atom moved 21 smaller cases' barriers by 1.2 kJ/mol (1.4%) on average, and by at most 4. The forces leave out the grid's response. Adding it, on a finer grid, moved 34 structures' free energies by 0.3 kJ/mol on average (0.4% of a typical barrier), and by at most 3.", "separate_reactants": {"about": "The zero of every level is the cluster alone at 1 mol/L, and the etchant together with its waters at 1 mol/L, each in the continuum.", "cluster": {"centre": "Si2", "centre's_charge": 1.85, "centre's_neighbours": [{"atoms": "Si2–O7", "group": "O(Si), which leaves", "length_ang": 1.642, "bond_order": 0.69, "charge": -1.02, "hydrogen_bonds_accepted": 0}, {"atoms": "Si2–O1", "group": "OH", "length_ang": 1.646, "bond_order": 0.75, "charge": -0.9, "hydrogen_bonds_accepted": 0, "angle_from_the_leaving_atom": 109}, {"atoms": "Si2–N3", "group": "NH(Si)", "length_ang": 1.704, "bond_order": 0.78, "charge": -1.2, "hydrogen_bonds_accepted": 0, "angle_from_the_leaving_atom": 114}, {"atoms": "Si2–N5", "group": "NH(Si)", "length_ang": 1.708, "bond_order": 0.77, "charge": -1.2, "hydrogen_bonds_accepted": 0, "angle_from_the_leaving_atom": 104}], "highest_filled_eV": -9.837, "lowest_empty_eV": 0.784}, "etchant_with_its_waters": {"molecules": "OH⁻ + 3 H₂O", "highest_filled_eV": -9.85}}, "mechanism": "associative: the centre takes a new group, and the bond breaks afterwards", "lowest_path_found": [{"point": "the reactants' complex", "molecules": "Si₄H₁₁N₂O₂⁻ + 4 H₂O", "free_energy_at_25_C_kJ_per_mol": {"ωB97M-V": -0.8, "PBE0-D3(BJ)": -1.3, "r²SCAN-D4": -4.5, "LC-ωPBE-D3(BJ)": 3.9, "ωB97M-V in C-PCM": -1.8}, "energy_without_thermal_terms_by_ωB97M-V_kJ_per_mol": -78.7, "centre": "Si2", "centre's_charge": 1.78, "centre's_neighbours": [{"atoms": "Si2–O7", "group": "O(Si), which leaves", "length_ang": 1.686, "bond_order": 0.61, "charge": -1.01, "hydrogen_bonds_accepted": 1}, {"atoms": "Si2–O1", "group": "O", "length_ang": 1.587, "bond_order": 0.99, "charge": -1.07, "hydrogen_bonds_accepted": 2, "angle_from_the_leaving_atom": 111}, {"atoms": "Si2–N3", "group": "NH(Si)", "length_ang": 1.727, "bond_order": 0.73, "charge": -1.2, "hydrogen_bonds_accepted": 0, "angle_from_the_leaving_atom": 101}, {"atoms": "Si2–N5", "group": "NH(Si)", "length_ang": 1.73, "bond_order": 0.73, "charge": -1.2, "hydrogen_bonds_accepted": 0, "angle_from_the_leaving_atom": 107}]}, {"point": "saddle 1", "what": "Between the two ends of its descents, Si2–O10 forms.", "unstable_mode_per_cm": "139i", "that_mode_mostly_changes": ["Si2–O10"], "free_energy_at_25_C_kJ_per_mol": {"ωB97M-V": 38.2, "PBE0-D3(BJ)": 43.3, "r²SCAN-D4": 34.2, "LC-ωPBE-D3(BJ)": 45.8, "ωB97M-V in C-PCM": 34.2}, "energy_without_thermal_terms_by_ωB97M-V_kJ_per_mol": -31.6, "centre": "Si2", "centre's_charge": 1.82, "centre's_neighbours": [{"atoms": "Si2–O7", "group": "O(Si), which leaves", "length_ang": 1.663, "bond_order": 0.65, "charge": -1.01, "hydrogen_bonds_accepted": 0}, {"atoms": "Si2–O1", "group": "OH", "length_ang": 1.658, "bond_order": 0.72, "charge": -0.92, "hydrogen_bonds_accepted": 0, "angle_from_the_leaving_atom": 103}, {"atoms": "Si2–N3", "group": "NH(Si)", "length_ang": 1.715, "bond_order": 0.76, "charge": -1.19, "hydrogen_bonds_accepted": 0, "angle_from_the_leaving_atom": 101}, {"atoms": "Si2–N5", "group": "NH(Si)", "length_ang": 1.717, "bond_order": 0.76, "charge": -1.19, "hydrogen_bonds_accepted": 0, "angle_from_the_leaving_atom": 101}, {"atoms": "Si2–O10", "group": "OH", "length_ang": 2.632, "bond_order": 0.12, "charge": -0.93, "hydrogen_bonds_accepted": 2, "angle_from_the_leaving_atom": 176}]}, {"point": "intermediate 1", "what": "an adduct", "molecules": "Si₄H₁₃N₂O₃⁻ + 3 H₂O", "free_energy_at_25_C_kJ_per_mol": {"ωB97M-V": 1.1, "PBE0-D3(BJ)": 10.5, "r²SCAN-D4": 3.4, "LC-ωPBE-D3(BJ)": 7.7, "ωB97M-V in C-PCM": 1.0}, "energy_without_thermal_terms_by_ωB97M-V_kJ_per_mol": -85.6, "centre": "Si2", "centre's_charge": 1.76, "centre's_neighbours": [{"atoms": "Si2–O7", "group": "O(Si), which leaves", "length_ang": 1.783, "bond_order": 0.49, "charge": -1.02, "hydrogen_bonds_accepted": 0}, {"atoms": "Si2–O1", "group": "OH", "length_ang": 1.702, "bond_order": 0.67, "charge": -0.91, "hydrogen_bonds_accepted": 0, "angle_from_the_leaving_atom": 89}, {"atoms": "Si2–N3", "group": "NH(Si)", "length_ang": 1.767, "bond_order": 0.68, "charge": -1.16, "hydrogen_bonds_accepted": 1, "angle_from_the_leaving_atom": 89}, {"atoms": "Si2–N5", "group": "NH(Si)", "length_ang": 1.746, "bond_order": 0.74, "charge": -1.17, "hydrogen_bonds_accepted": 0, "angle_from_the_leaving_atom": 89}, {"atoms": "Si2–O10", "group": "OH", "length_ang": 1.816, "bond_order": 0.51, "charge": -0.86, "hydrogen_bonds_accepted": 2, "angle_from_the_leaving_atom": 178}]}, {"point": "saddle 2", "what": "Between the two ends of its descents, Si2–O7 breaks.", "unstable_mode_per_cm": "105i", "that_mode_mostly_changes": ["Si2–O7"], "free_energy_at_25_C_kJ_per_mol": {"ωB97M-V": 33.7, "PBE0-D3(BJ)": 40.7, "r²SCAN-D4": 33.2, "LC-ωPBE-D3(BJ)": 44.0, "ωB97M-V in C-PCM": 31.1}, "energy_without_thermal_terms_by_ωB97M-V_kJ_per_mol": -52.4, "centre": "Si2", "centre's_charge": 1.81, "centre's_neighbours": [{"atoms": "Si2–O7", "group": "O(Si), which leaves", "length_ang": 2.452, "bond_order": 0.15, "charge": -1.05, "hydrogen_bonds_accepted": 1}, {"atoms": "Si2–O1", "group": "OH", "length_ang": 1.678, "bond_order": 0.68, "charge": -0.92, "hydrogen_bonds_accepted": 0, "angle_from_the_leaving_atom": 175}, {"atoms": "Si2–N3", "group": "NH(Si)", "length_ang": 1.717, "bond_order": 0.76, "charge": -1.18, "hydrogen_bonds_accepted": 0, "angle_from_the_leaving_atom": 86}, {"atoms": "Si2–N5", "group": "NH(Si)", "length_ang": 1.735, "bond_order": 0.73, "charge": -1.17, "hydrogen_bonds_accepted": 1, "angle_from_the_leaving_atom": 75}, {"atoms": "Si2–O12", "group": "OH", "length_ang": 1.668, "bond_order": 0.7, "charge": -0.89, "hydrogen_bonds_accepted": 1, "angle_from_the_leaving_atom": 76}]}, {"point": "the products' complex", "molecules": "Si₃H₁₀N₂O₂ + SiH₃O⁻ + 3 H₂O", "free_energy_at_25_C_kJ_per_mol": {"ωB97M-V": -4.8, "PBE0-D3(BJ)": -8.1, "r²SCAN-D4": -13.7, "LC-ωPBE-D3(BJ)": 0.7, "ωB97M-V in C-PCM": -9.9}, "energy_without_thermal_terms_by_ωB97M-V_kJ_per_mol": -78.4, "centre": "Si2", "centre's_charge": 1.83, "centre's_neighbours": [{"atoms": "Si2–O7", "group": "O(Si), which leaves", "length_ang": 3.511, "bond_order": 0, "charge": -1.03, "hydrogen_bonds_accepted": 3}, {"atoms": "Si2–O1", "group": "OH", "length_ang": 1.648, "bond_order": 0.74, "charge": -0.94, "hydrogen_bonds_accepted": 0}, {"atoms": "Si2–N3", "group": "NH(Si)", "length_ang": 1.72, "bond_order": 0.74, "charge": -1.2, "hydrogen_bonds_accepted": 0}, {"atoms": "Si2–N5", "group": "NH(Si)", "length_ang": 1.711, "bond_order": 0.78, "charge": -1.2, "hydrogen_bonds_accepted": 0}, {"atoms": "Si2–O10", "group": "OH", "length_ang": 1.641, "bond_order": 0.76, "charge": -0.92, "hydrogen_bonds_accepted": 1}]}], "barrier": {"at_25_C_kJ_per_mol": {"ωB97M-V": 38.9, "PBE0-D3(BJ)": 44.6, "r²SCAN-D4": 38.6, "LC-ωPBE-D3(BJ)": 45.8, "ωB97M-V in C-PCM": 36.1}, "range_over_the_methods_kJ_per_mol": 9.7, "that_range_as_percent_of_ωB97M-V's_barrier": 25, "by_ωB97M-V_it_runs": "from the reactants' complex to saddle 1", "its_parts_by_ωB97M-V_kJ_per_mol": {"energy_in_a_vacuum": 20.6, "the_continuum": 26.5, "zero_point_energy": -8.1, "thermal_enthalpy": -0.6, "minus_T_times_entropy": 0.5}, "the_same_rise_by_the_structures'_B3LYP-D4_kJ_per_mol": 52.1}, "rates": [{"celsius": 25, "barrier_by_ωB97M-V_kJ_per_mol": 38.9, "log10_of_the_rate_per_second_with_1_mol_per_L_of_etchant": {"ωB97M-V": 6.0, "PBE0-D3(BJ)": 5.0, "r²SCAN-D4": 6.0, "LC-ωPBE-D3(BJ)": 4.8, "ωB97M-V in C-PCM": 6.5}, "log10_of_the_dilute_rate_constant_from_the_separate_reactants_by_ωB97M-V_L_per_mol_s": 6.1}, {"celsius": 80, "barrier_by_ωB97M-V_kJ_per_mol": 49.3, "log10_of_the_rate_per_second_with_1_mol_per_L_of_etchant": {"ωB97M-V": 5.6, "PBE0-D3(BJ)": 4.8, "r²SCAN-D4": 6.2, "LC-ωPBE-D3(BJ)": 4.4, "ωB97M-V in C-PCM": 6.1}}], "net_reaction": {"about": "That bond's reaction with the neutral reagent, between separate molecules in the continuum with no explicit water, each at 1 mol/L but for water, which is pure. Against eight measured equilibria, ωB97M-V's net reactions are 28 kJ/mol (109%) too favourable for the four in which HF replaces a borate's OH, and 6 (47%) off on average for the rest.", "smiles": "O + O[Si](N[SiH3])(N[SiH3])O[SiH3] >> O[SiH3] + O[Si](O)(N[SiH3])N[SiH3]", "free_energy_at_25_C_kJ_per_mol": {"ωB97M-V": 7.9, "PBE0-D3(BJ)": 9.7, "r²SCAN-D4": 7.0, "LC-ωPBE-D3(BJ)": 12.2, "CCSD(T)": 9.5, "ωB97M-V in C-PCM": 7.7}, "energy_without_thermal_terms_by_ωB97M-V_kJ_per_mol": 24.2}, "starts_in_the_search": 9308, "series": ["Si(OH)–OSiH₃, with OSiH₃ or NHSiH₃ on the centre, in which what changes is the number of NHSiH₃ groups on the centre", "Si(NHSiH₃)₂(OH)–OSiH₃ with each etchant"], "structures_ang": {"the separate cluster": ["O -0.468 2.653 0.608", "Si -0.145 1.068 0.306", "N -0.271 0.276 1.810", "Si 0.622 -1.123 2.308", "N 1.383 0.756 -0.390", "Si 1.707 -0.051 -1.890", "O -1.207 0.523 -0.821", "Si -2.342 -0.632 -1.118", "H -0.572 3.248 -0.150", "H -0.959 0.631 2.475", "H 2.027 -0.804 2.679", "H -0.058 -1.699 3.493", "H 0.669 -2.133 1.222", "H 2.202 1.099 0.114", "H 1.002 -1.356 -1.957", "H 1.283 0.743 -3.073", "H 3.171 -0.278 -1.972", "H -2.071 -1.840 -0.302", "H -2.285 -0.975 -2.557", "H -3.688 -0.106 -0.785"], "the reactants' complex": ["O 1.388 0.153 -1.260", "Si 0.889 0.150 0.246", "N 1.365 -1.187 1.229", "Si 0.336 -2.260 2.105", "N 1.322 1.595 1.094", "Si 1.707 1.722 2.771", "O -0.790 0.010 0.316", "Si -1.980 1.030 0.828", "O 0.056 1.730 -2.886", "O 0.888 -2.000 -2.665", "O -1.670 -1.896 -1.597", "O -2.406 0.431 -3.048", "H -0.026 2.586 -2.442", "H 2.360 -1.409 1.254", "H -0.485 -3.141 1.232", "H 1.197 -3.129 2.949", "H -0.606 -1.525 2.987", "H 1.446 2.440 0.537", "H 0.698 1.031 3.612", "H 1.733 3.162 3.137", "H 3.033 1.143 3.122", "H -1.928 2.318 0.093", "H -1.862 1.299 2.281", "H -3.275 0.362 0.557", "H 0.584 1.153 -2.247", "H 1.119 -1.162 -2.146", "H 0.914 -1.738 -3.597", "H -0.804 -2.045 -2.048", "H -1.425 -1.327 -0.839", "H -2.223 -0.414 -2.581", "H -1.553 0.920 -2.993"], "saddle 1": ["O -0.125 1.565 -1.560", "Si -0.271 0.815 -0.088", "N 0.966 -0.322 0.254", "Si 2.114 -0.225 1.534", "N -1.875 0.430 0.386", "Si -2.745 1.126 1.701", "O 0.090 2.031 0.988", "Si 0.569 3.593 1.076", "O 1.605 -3.636 -1.018", "O -0.788 -1.011 -1.912", "O 1.448 -1.666 -3.017", "O -1.061 -3.045 -0.347", "H -0.291 0.870 -2.228", "H 0.980 -1.176 -0.299", "H 1.484 -0.171 2.882", "H 2.967 -1.439 1.470", "H 2.993 0.971 1.429", "H -2.326 -0.326 -0.124", "H -4.089 0.495 1.736", "H -2.094 0.901 3.020", "H -2.923 2.596 1.558", "H -0.451 4.491 0.479", "H 1.856 3.792 0.363", "H 0.745 3.939 2.507", "H 0.683 -3.516 -0.692", "H -1.582 -0.916 -2.457", "H -1.001 -2.226 -0.963", "H 0.542 -1.374 -2.637", "H 2.043 -0.921 -2.850", "H 1.669 -2.969 -1.739", "H -1.134 -2.678 0.546"], "intermediate 1": ["O -0.271 1.300 -1.491", "Si -0.536 0.162 -0.253", "N 0.840 -0.816 0.271", "Si 1.581 -0.625 1.823", "N -2.108 0.064 0.501", "Si -2.641 1.034 1.817", "O -0.079 1.393 0.954", "Si 0.606 2.863 0.888", "O 2.887 -0.081 -1.588", "O -0.947 -1.135 -1.455", "O 1.084 -1.549 -3.274", "O -1.274 -3.620 -0.436", "H -0.331 0.921 -2.379", "H 0.856 -1.773 -0.080", "H 0.642 -0.573 2.973", "H 2.443 -1.826 2.027", "H 2.474 0.557 1.903", "H -2.764 -0.633 0.157", "H -1.915 0.827 3.098", "H -2.654 2.497 1.548", "H -4.061 0.645 2.077", "H 1.900 2.866 0.152", "H 0.881 3.315 2.279", "H -0.275 3.882 0.255", "H 2.191 -0.255 -0.902", "H -1.755 -0.952 -1.955", "H -0.586 -4.160 -0.851", "H 1.803 -1.049 -2.836", "H 0.325 -1.438 -2.651", "H 2.829 0.871 -1.756", "H -1.144 -2.711 -0.817"], "saddle 2": ["O 0.406 2.124 1.714", "Si 0.421 0.784 0.704", "N 1.852 0.032 1.281", "Si 3.010 0.680 2.383", "N -1.080 -0.010 1.060", "Si -1.399 -1.712 0.867", "O 0.302 -1.057 -0.911", "Si 1.339 -2.207 -1.350", "O -1.542 3.371 -1.278", "O -1.530 -0.468 -2.754", "O -3.007 0.998 -0.914", "O 0.526 1.541 -0.778", "H -0.105 2.891 1.419", "H 2.047 -0.914 0.958", "H 2.466 0.907 3.749", "H 4.116 -0.306 2.489", "H 3.578 1.974 1.922", "H -1.513 0.372 1.903", "H -2.417 -1.972 1.939", "H -0.283 -2.635 1.191", "H -2.078 -2.126 -0.381", "H 2.132 -1.840 -2.564", "H 2.341 -2.511 -0.278", "H 0.664 -3.504 -1.665", "H -2.210 2.656 -1.183", "H -0.854 -0.735 -2.061", "H -1.972 -1.293 -3.003", "H -2.609 0.504 -1.669", "H -2.422 0.730 -0.169", "H -0.708 2.870 -1.152", "H 0.528 0.857 -1.471"], "the products' complex": ["O 0.324 1.021 -1.646", "Si -0.576 1.124 -0.270", "N 0.515 1.515 1.001", "Si 2.197 1.894 0.879", "N -1.727 2.383 -0.411", "Si -1.643 3.947 0.323", "O 0.285 -2.223 0.348", "Si 1.027 -2.344 1.778", "O -2.628 -1.875 -1.957", "O -1.369 -0.285 0.011", "O -1.068 -4.025 -1.011", "O 1.584 -1.369 -1.772", "H 0.828 0.172 -1.769", "H 0.149 1.455 1.952", "H 2.434 3.084 0.021", "H 2.697 2.179 2.246", "H 2.998 0.780 0.307", "H -2.546 2.210 -0.995", "H -0.376 4.652 -0.004", "H -1.739 3.892 1.806", "H -2.783 4.746 -0.191", "H 1.104 -3.758 2.260", "H 2.432 -1.836 1.736", "H 0.328 -1.569 2.848", "H -2.275 -1.210 -1.329", "H -2.129 -2.688 -1.718", "H -0.744 -1.079 0.176", "H -0.509 -3.392 -0.465", "H -0.460 -4.394 -1.668", "H 2.519 -1.261 -1.541", "H 1.150 -1.749 -0.946"]}, "run_times": ["search by a learned potential (OrbMol-v2) plus a model of solvation (31 atoms): 740 s on 32 vCPUs (Intel Xeon).", "convergence of saddles, with the descents to their ends, by B3LYP-D4 in C-PCM water, in PySCF, 2 runs (31 atoms): 1,082 to 1,344 s each on 16 vCPUs (AMD EPYC).", "relaxation of the lowest candidates by B3LYP-D4 in C-PCM water, in PySCF, 3 runs (31 atoms): 463 to 696 s each on 16 vCPUs (AMD EPYC).", "vibrations by B3LYP-D4 in C-PCM water, in PySCF, 5 runs (31 atoms): 744 to 904 s each on 32 vCPUs (AMD EPYC).", "search by a learned potential (OrbMol-v2) plus a model of solvation, 3 runs (11 to 20 atoms): 182 to 298 s each on 16 vCPUs (AMD EPYC, Intel Xeon).", "relaxation of the lowest candidates by B3LYP-D4 in C-PCM water, in PySCF, 2 runs (17 to 20 atoms): 159 to 255 s each on 8 vCPUs (Intel Xeon).", "vibrations by B3LYP-D4 in C-PCM water, in PySCF, 2 runs (17 to 20 atoms): 153 to 257 s each on 16 vCPUs (AMD EPYC).", "relaxation of the lowest candidates by B3LYP-D4 in C-PCM water, in PySCF, 3 runs (3 to 11 atoms): 17 to 108 s each on 4 vCPUs (AMD EPYC).", "vibrations by B3LYP-D4 in C-PCM water, in PySCF, 3 runs (3 to 11 atoms): 7 to 101 s each on 4 vCPUs (AMD EPYC).", "search by a learned potential (OrbMol-v2) plus a model of solvation, 2 runs (3 to 6 atoms): 10 to 18 s each on 4 vCPUs (AMD EPYC).", "def2-TZVPD single points in PySCF, in four functionals in SMD water, and in ωB97M-V also in C-PCM and a vacuum, 5 runs (31 atoms): 581 to 882 s each on 8 vCPUs (AMD EPYC, Intel Xeon).", "def2-TZVPD single points in PySCF, in four functionals in SMD water, and in ωB97M-V also in C-PCM and a vacuum, 5 runs (3 to 20 atoms): 18 to 310 s each on 4 vCPUs (AMD EPYC)."]}